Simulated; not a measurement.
{"formula": "C18H14CuN8O8S2", "space_group": "P-1", "property": "refractive index and optical absorption", "method": {"name": "r²SCAN+rVV10 by independent particles, moved to HSE06's gap, without excitons, local fields, phonons or spin–orbit coupling", "program": "dft", "known_error": "We have no test on magnets, and in our tests on 54 other crystals with direct gaps over 1.2 eV, it missed the refractive index measured below the gap by 3% on average."}, "notes": ["In a magnet one shift for all transitions is crude, and those within an ion's own shell, which colour many such crystals, are missing. Local fields, which are strong in a molecule or a molecular ion, would lower the index most along its bonds, and can halve the birefringence, though they hardly changed a carbonate's.", "The onsets share the error of HSE06's gap. In our tests on nine magnetic oxides of copper, HSE06's gap was always wider than the measured one, by 1.4 eV on average.", "Coordinates of k are in the reciprocal axes of the conventional cell.", "The remaining notes are on the crystal's structure and ground state.", "r²SCAN binds monovalent Cu in oxides too weakly against divalent Cu and the metal, by about 0.1 eV for each Cu atom in our test against measurement. So it makes Cu₂O unstable against CuO and Cu, though the real one is stable.", "Without a U, the gap in r²SCAN+rVV10 of a compound with moments on an open d shell can be several times too narrow.", "r²SCAN+rVV10 can choose the wrong magnetic order, or give one to a crystal that really has none."], "caution": "The crystal's structure or ground state is in some doubt; see the notes after the results.", "structure": {"cell": {"a": 6.318, "b": 7.949, "c": 10.889, "alpha": 72.01, "beta": 85.49, "gamma": 83.35}, "sites": [["Cu", "1a", 0, 0, 0], ["C", "2i", 0.0832, 0.4719, 0.6945], ["C", "2i", 0.1067, 0.453, 0.354], ["C", "2i", 0.1079, 0.748, 0.5151], ["C", "2i", 0.1892, 0.3043, 0.0324], ["C", "2i", 0.3344, 0.0159, 0.7286], ["C", "2i", 0.3329, 0.3733, 0.09], ["C", "2i", 0.3488, 0.829, 0.1391], ["C", "2i", 0.3529, 0.0232, 0.1247], ["C", "2i", 0.4959, 0.0949, 0.1813], ["O", "2i", 0.1463, 0.0187, 0.7735], ["O", "2i", 0.1931, 0.7938, 0.0848], ["O", "2i", 0.3987, 0.0866, 0.6137], ["O", "2i", 0.489, 0.7194, 0.1976], ["N", "2i", 0.0918, 0.2968, 0.4537], ["N", "2i", 0.1587, 0.8901, 0.4206], ["N", "2i", 0.2018, 0.1308, 0.0509], ["N", "2i", 0.4854, 0.27, 0.163], ["H", "2i", 0.0509, 0.9434, 0.3495], ["H", "2i", 0.0653, 0.3853, 0.9714], ["H", "2i", 0.1186, 0.3479, 0.7684], ["H", "2i", 0.2181, 0.2212, 0.5082], ["H", "2i", 0.2605, 0.5025, 0.3227], ["H", "2i", 0.3177, 0.9094, 0.4033], ["H", "2i", 0.3228, 0.5148, 0.0777], ["S", "2i", 0.2877, 0.5964, 0.6136]], "relaxed_in": "r²SCAN+rVV10", "starting_structure": "a measured one from the Crystallography Open Database"}, "values": {"refractive_index_at_long_wavelengths": 1.83, "electronic_permittivity": 3.34, "refractive_index_at_589_nm": 1.89, "refractive_index_at_589_nm_by_polarisation": {"at 28° from c": 1.68, "at 39° from b": 1.9, "at 51° from a": 2.07}, "birefringence_at_long_wavelengths": 0.352, "birefringence_at_589_nm": 0.388, "abbe_number": 16, "onset_of_direct_absorption_at_1_per_μm_eV": 2.98, "onset_above_band_gap_eV": 0.23, "onset_of_direct_absorption_at_10_per_μm_eV": 3.72, "direct_absorption_at_589_nm_per_μm": 0, "efficiency_of_an_ideal_solar_cell_0.5_μm_thick_by_direct_absorption_percent": 4.5}, "ground_state": {"method": "r²SCAN+rVV10", "program": "dft", "energy_above_hull_meV_per_atom": 223, "magnetic_order": "ferromagnetic", "kind_of_order_is_decided_in_this_method": false}, "notes_on_the_results": {"notes": ["Every transition is moved up by 1.00 eV, which makes the least direct gap 2.75 eV, as in HSE06. That is also its band gap.", "The transition across r²SCAN+rVV10's least direct gap, at the zone-boundary point k = (0.5, 0, 0.5), is forbidden or nearly so: its Kane energy 2|p|²/m is under 0.01 eV. The first transition at that point whose mean Kane energy is 1 eV or more lies 2.23 eV higher.", "Some polarisation reaches 1 per μm at 2.95 eV, and at 3.15 eV all of them do, a spread of 0.19 eV. The first polarisation lies at 38° from b and the last at 34° from b, 69° apart.", "Up to 10 eV, the mean ε₂, smoothed by 0.1 eV, has 5 peaks, of which the lowest in energy and the most prominent are 0.56 at 3.7 eV, 3.8 at 5.3 eV, 2.4 at 7.2 eV and 3.1 at 8.1 eV.", "Sunlight (AM1.5G) offers 3.5 mA/cm² above the band gap of 2.75 eV, of which a film 500 nm thick on a mirror, with no reflection at its front, absorbs 2.0. With only the radiative loss of a perfect absorber with that gap, a film's efficiency would be 4.5%.", "The remaining notes are on the crystal's structure and ground state.", "The magnetic order is undecided, since the lowest states are too close to rank with confidence."]}, "run_times": {"this_property": ["HSE06 single point with band energies (51 atoms, 18 k-points, bands at 7 k-points, spin-polarised): 98 s on 32 vCPUs (Intel Xeon).", "r²SCAN+rVV10 single point with independent-particle optics (51 atoms, 90 k-points, 228 bands, k·p interpolation between the k-points, spin-polarised): 3.9 min on 16 vCPUs (Intel Xeon).", "r²SCAN+rVV10 single point with independent-particle optics (51 atoms, 90 k-points, 1 k-point for the optics, 67 empty bands, spin-polarised): 3.0 min on 16 vCPUs (Intel Xeon).", "Together these used 2.7 vCPU-hours."]}}